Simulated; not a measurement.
{"formula": "TiSnTe6", "space_group": "C2/m", "property": "refractive index and optical absorption", "method": {"name": "r²SCAN+rVV10 by independent particles, moved to HSE06's gap, without excitons, local fields, phonons or spin–orbit coupling", "program": "dft", "known_error": "In our tests on 54 crystals with direct gaps over 1.2 eV, it missed the refractive index measured below the gap by 3% on average, while Abbe numbers were about a quarter too high, and absorption near the edge was often only half the measured."}, "notes": ["Local fields would lower the index and the absorption most for light polarised perpendicular to its chains. If p, d or f levels of Te form a band edge, spin–orbit coupling mixes them, which can brighten a weak or forbidden transition, though not one that parity forbids, and can shrink the spread between polarisations.", "Coordinates of k are in the reciprocal axes of the conventional cell."], "caution": "Some of these results are doubtful; see the notes after them.", "structure": {"cell": {"a": 14.401, "b": 3.962, "c": 18.115, "beta": 105.63}, "sites": [["Ti", "4i", 0.2387, 0, 0.2513], ["Sn", "4i", 0.217, 0, 0.4012], ["Te", "4i", 0.0914, 0, 0.1118], ["Te", "4i", 0.1256, 0, 0.6645], ["Te", "4i", 0.1827, 0, 0.8264], ["Te", "4i", 0.3459, 0, 0.9827], ["Te", "4i", 0.3844, 0, 0.5361], ["Te", "4i", 0.4123, 0, 0.755]], "relaxed_in": "r²SCAN+rVV10", "starting_structure": "a calculated one from the Open Quantum Materials Database"}, "values": {"refractive_index_at_long_wavelengths": 4.62, "electronic_permittivity": 21.3, "refractive_index_at_589_nm": 3.99, "refractive_index_at_589_nm_by_polarisation": {"along b": 3.47, "at 12° from c": 4.54, "at 27° from a": 4.18}, "birefringence_at_long_wavelengths": 1.824, "birefringence_at_589_nm": 1.072, "abbe_number": null, "onset_of_direct_absorption_at_1_per_μm_eV": 0.81, "onset_above_band_gap_eV": 0.15, "onset_of_direct_absorption_at_10_per_μm_eV": 1.07, "direct_absorption_at_589_nm_per_μm": 54, "efficiency_of_an_ideal_solar_cell_0.5_μm_thick_by_direct_absorption_percent": 18.4}, "ground_state": {"method": "r²SCAN+rVV10", "program": "dft", "energy_above_hull_meV_per_atom": 9, "magnetic_order": "none"}, "notes_on_the_results": {"notes": ["Every transition is moved up by 0.22 eV, which makes the least direct gap 0.81 eV, as in HSE06. The band gap in HSE06 is 0.65 eV, and without phonons nothing is absorbed between the two.", "The transition across r²SCAN+rVV10's least direct gap, at a point near k = (0.41, 0, −0.49), is weak: its Kane energy 2|p|²/m is 0.92 eV, as a mean over polarisations. The first transition at that point whose mean Kane energy is 1 eV or more lies 0.36 eV higher.", "Some polarisation reaches 1 per μm at 0.81 eV, and at 1.09 eV all of them do, a spread of 0.29 eV. The first polarisation lies along c and the last perpendicular to the bc plane, 89° apart.", "Up to 8 eV, the mean ε₂, smoothed by 0.1 eV, has a peak of 22 at 1.6 eV.", "Light of 589 nm lies above the direct gap, so the index there is the real part of a complex one, which we haven't tested and which can change fast with the wavelength. The mean index doesn't rise from 656 nm to 486, where it is 4.37 and 3.26, so it has no Abbe number.", "Sunlight (AM1.5G) offers 61.1 mA/cm² above the band gap of 0.65 eV, of which a film 500 nm thick on a mirror, with no reflection at its front, absorbs 53.3 by direct transitions. With only the radiative loss of a perfect absorber with that gap, a film's efficiency would be 18.4%.", "Spin–orbit coupling, which is left out, narrows the least direct gap by 0.18 eV, and may move the onsets by as much.", "The onsets share the error of HSE06's gap. In our tests on 27 semiconductors to which it gave under 1 eV, HSE06 missed the measured gap by 0.2 eV on average.", "The remaining notes are on the crystal's structure and ground state.", "In r²SCAN+rVV10, a gap as narrow as this crystal's is often half the real one, or less."]}, "run_times": {"this_property": ["HSE06 single point with band energies (16 atoms, 40 k-points, bands at 10 k-points): 47 s on 32 vCPUs (AMD EPYC).", "HSE06 single point (16 atoms, 40 k-points): 31 s on 32 vCPUs (AMD EPYC).", "r²SCAN+rVV10 single point with independent-particle optics (16 atoms, 80 k-points, 40-point k-mesh for the optics, 219 bands, k·p interpolation between the k-points): 40 s on 16 vCPUs (AMD EPYC).", "r²SCAN+rVV10 single point with independent-particle optics (16 atoms, 80 k-points, 1 k-point for the optics, 36 empty bands): 30 s on 16 vCPUs (AMD EPYC).", "Together these used 60 vCPU-minutes."]}}